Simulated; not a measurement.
{"material": "amorphous Ge₀.₈Si₀.₂O₂ on 4H-SiC", "family": "amorphous insulators on GaN and silicon carbide", "design": {"channel": "4H-SiC", "host": "Ge", "guest": "Si", "share": 0.2, "nitrogen": 0}, "what": "one periodic stack of amorphous Ge₀.₈Si₀.₂O₂ and 4H-SiC(0001), with two interfaces", "formula": "C120Ge28H24O82Si127", "method": "Quenched from the melt with the learned potential PET-MAD, and partly relaxed in r²SCAN with the channel's inner planes held. The barriers use this stack's line-up, HSE06 edges for the channel, and dielectric-dependent PBE0 edges for the vibrating glass. The channel is two mirrored halves, whose backs are capped with hydrogen and face each other across a gap.", "check_against_measurements": {"summary": "Barriers for holes were compared with 18 photoemission values from three groups, mostly of simple oxides on GaN. A change of insulator within one group's values was 0.63 eV off, against 1.03 eV for predicting no change, but among the metal oxides alone it was hardly better than predicting no change. Barriers for electrons failed the same check (1.6 eV off, no better than no change), and oxynitrides, the interface's own dipole and the other properties are unchecked.", "properties": {"barrier for holes": {"bar": "missed, with an error in a change of 0.63 eV, where 0.5 was allowed and predicting no change gives 1.03", "least_change_taken_as_resolved": "0.65 eV"}}, "failed": {"barrier for electrons": "an error in a change of 1.63 eV, against a bar of 0.50 and 1.60 for predicting no change"}}, "known_limit": "Against 12 measured cases on GaN and SiC, ten of this method's conduction edges were within about 0.8 eV, as often high as low. MgO's was about 3 eV too low, and that of an oxide of Al and Ti 1.5 eV too high. So a change in the barrier for electrons between insulators was no better than predicting none.", "caveats": ["By our own rule, a cell is partly crystallised if its cations' strongest Bragg peak is over half a perfect crystal's. Glassy ones have 0.15 to 0.4 of it, and some lie between.", "The hybrid's gaps of these glasses can miss those of real films by about 2 eV either way. Silica's is 9.9 eV against a measured 8.9 (Afanas'ev and Stesmans, 2000), and MgO's barriers on GaN are 2.3 eV for holes and 0.1 for electrons, against a measured 1.2 and 2.8 (Supardan and colleagues, 2019)."], "quench_ps": 13.8, "partly_crystallised": false, "strongest_bragg_peak_of_the_cations": 0.258, "barriers_ev": {"electrons": 0.68, "holes": 3.318}, "r2scan_gap_at_one_k_point_ev": 2.163, "largest_force_left_ev_angstrom": 0.037, "structure_from_learned_potential": {"lattice_angstrom": [[9.228, 5.328, 0.0], [-9.228, 5.328, 0.0], [0.0, 0.0, 47.688]], "sites_fractional": [["Si", 0.9957, 0.4983, 0.5728], ["Si", 0.1667, 0.8318, 0.5756], ["Si", 0.0015, 0.0023, 0.5747], ["Si", 0.1655, 0.334, 0.5748], ["Si", 0.3348, 0.6726, 0.5751], ["Si", 0.3302, 0.1684, 0.576], ["Si", 0.4997, 0.5028, 0.5744], ["Si", 0.6672, 0.8337, 0.5743], ["Si", 0.5079, 0.008, 0.5766], ["Si", 0.6683, 0.3404, 0.5738], ["Si", 0.832, 0.6694, 0.5728], ["Si", 0.8327, 0.1645, 0.5745], ["C", 0.1661, 0.6666, 0.5615], ["C", 0.3357, 0.002, 0.5637], ["C", 0.1668, 0.1684, 0.561], ["C", 0.3325, 0.503, 0.5624], ["C", 0.5024, 0.8388, 0.5621], ["C", 0.4974, 0.3338, 0.5621], ["C", 0.6648, 0.6678, 0.5602], ["C", 0.8338, 0.9992, 0.5614], ["C", 0.6691, 0.1716, 0.5617], ["C", 0.833, 0.5037, 0.5599], ["C", 0.0025, 0.8358, 0.5619], ["C", 0.9989, 0.332, 0.5614], ["Si", 0.1667, 0.6669, 0.5219], ["Si", 0.334, 0.0005, 0.5229], ["Si", 0.1667, 0.1669, 0.5219], ["Si", 0.3331, 0.5006, 0.5223], ["Si", 0.5005, 0.8346, 0.5223], ["Si", 0.4991, 0.3331, 0.5222], ["Si", 0.6661, 0.6668, 0.5213], ["Si", 0.8334, 0.9997, 0.5219], ["Si", 0.6668, 0.1672, 0.522], ["Si", 0.8331, 0.5005, 0.5211], ["Si", 0.0008, 0.834, 0.522], ["Si", 0.9998, 0.3326, 0.5218], ["C", 0.1667, 0.5, 0.5088], ["C", 0.3333, 0.8333, 0.5088], ["C", 0.1667, 1.0, 0.5088], ["C", 0.3333, 0.3333, 0.5088], ["C", 0.5, 0.6667, 0.5088], ["C", 0.5, 0.1667, 0.5088], ["C", 0.6667, 0.5, 0.5088], ["C", 0.8333, 0.8333, 0.5088], ["C", 0.6667, 1.0, 0.5088], ["C", 0.8333, 0.3333, 0.5088], ["C", 0.0, 0.6667, 0.5088], ["C", 0.0, 0.1667, 0.5088], ["Si", 0.1667, 0.5, 0.4691], ["Si", 0.3333, 0.8333, 0.4691], ["Si", 0.1667, 1.0, 0.4691], ["Si", 0.3333, 0.3333, 0.4691], ["Si", 0.5, 0.6667, 0.4691], ["Si", 0.5, 0.1667, 0.4691], ["Si", 0.6667, 0.5, 0.4691], ["Si", 0.8333, 0.8333, 0.4691], ["Si", 0.6667, 1.0, 0.4691], ["Si", 0.8333, 0.3333, 0.4691], ["Si", 0.0, 0.6667, 0.4691], ["Si", 0.0, 0.1667, 0.4691], ["C", 0.1667, 0.6667, 0.4558], ["C", 0.3333, 0.0, 0.4558], ["C", 0.1667, 0.1667, 0.4558], ["C", 0.3333, 0.5, 0.4558], ["C", 0.5, 0.8333, 0.4558], ["C", 0.5, 0.3333, 0.4558], ["C", 0.6667, 0.6667, 0.4558], ["C", 0.8333, 0.0, 0.4558], ["C", 0.6667, 0.1667, 0.4558], ["C", 0.8333, 0.5, 0.4558], ["C", 0.0, 0.8333, 0.4558], ["C", 0.0, 0.3333, 0.4558], ["Si", 0.1667, 0.6667, 0.4162], ["Si", 0.3333, 0.0, 0.4162], ["Si", 0.1667, 0.1667, 0.4162], ["Si", 0.3333, 0.5, 0.4162], ["Si", 0.5, 0.8333, 0.4162], ["Si", 0.5, 0.3333, 0.4162], ["Si", 0.6667, 0.6667, 0.4162], ["Si", 0.8333, 0.0, 0.4162], ["Si", 0.6667, 0.1667, 0.4162], ["Si", 0.8333, 0.5, 0.4162], ["Si", 0.0, 0.8333, 0.4162], ["Si", 0.0, 0.3333, 0.4162], ["C", 1.0, 0.5, 0.4032], ["C", 0.1667, 0.8333, 0.4032], ["C", 0.0, 0.0, 0.4032], ["C", 0.1667, 0.3333, 0.4032], ["C", 0.3333, 0.6667, 0.4032], ["C", 0.3333, 0.1667, 0.4032], ["C", 0.5, 0.5, 0.4032], ["C", 0.6667, 0.8333, 0.4032], ["C", 0.5, 1.0, 0.4032], ["C", 0.6667, 0.3333, 0.4032], ["C", 0.8333, 0.6667, 0.4032], ["C", 0.8333, 0.1667, 0.4032], ["Si", 1.0, 0.5, 0.3635], ["Si", 0.1667, 0.8333, 0.3635], ["Si", 0.0, 0.0, 0.3635], ["Si", 0.1667, 0.3333, 0.3635], ["Si", 0.3333, 0.6667, 0.3635], ["Si", 0.3333, 0.1667, 0.3635], ["Si", 0.5, 0.5, 0.3635], ["Si", 0.6667, 0.8333, 0.3635], ["Si", 0.5, 1.0, 0.3635], ["Si", 0.6667, 0.3333, 0.3635], ["Si", 0.8333, 0.6667, 0.3635], ["Si", 0.8333, 0.1667, 0.3635], ["C", 0.1667, 0.6667, 0.3502], ["C", 0.3333, 0.0, 0.3502], ["C", 0.1667, 0.1667, 0.3502], ["C", 0.3333, 0.5, 0.3502], ["C", 0.5, 0.8333, 0.3502], ["C", 0.5, 0.3333, 0.3502], ["C", 0.6667, 0.6667, 0.3502], ["C", 0.8333, 0.0, 0.3502], ["C", 0.6667, 0.1667, 0.3502], ["C", 0.8333, 0.5, 0.3502], ["C", 0.0, 0.8333, 0.3502], ["C", 0.0, 0.3333, 0.3502], ["H", 0.1667, 0.6667, 0.3278], ["H", 0.3333, 0.0, 0.3278], ["H", 0.1667, 0.1667, 0.3278], ["H", 0.3333, 0.5, 0.3278], ["H", 0.5, 0.8333, 0.3278], ["H", 0.5, 0.3333, 0.3278], ["H", 0.6667, 0.6667, 0.3278], ["H", 0.8333, 0.0, 0.3278], ["H", 0.6667, 0.1667, 0.3278], ["H", 0.8333, 0.5, 0.3278], ["H", 0.0, 0.8333, 0.3278], ["H", 0.0, 0.3333, 0.3278], ["Si", 0.9948, 0.4996, 0.0002], ["Si", 0.1654, 0.8379, 0.9977], ["Si", 0.9984, 0.001, 0.0004], ["Si", 0.1629, 0.332, 0.0013], ["Si", 0.3325, 0.6667, 0.0074], ["Si", 0.3265, 0.1706, 0.9977], ["Si", 0.5017, 0.5008, 0.9995], ["Si", 0.6688, 0.8344, 0.9993], ["Si", 0.502, 0.9998, 0.9991], ["Si", 0.6706, 0.3378, 0.9988], ["Si", 0.8334, 0.6602, 0.9991], ["Si", 0.8338, 0.1681, 0.0013], ["C", 0.1659, 0.6696, 0.012], ["C", 0.3337, 0.003, 0.0108], ["C", 0.1643, 0.1671, 0.0142], ["C", 0.3332, 0.4997, 0.0133], ["C", 0.5009, 0.8333, 0.0135], ["C", 0.4987, 0.3327, 0.0117], ["C", 0.6677, 0.6675, 0.0122], ["C", 0.8317, 0.9993, 0.0137], ["C", 0.6647, 0.1671, 0.0128], ["C", 0.8324, 0.4985, 0.015], ["C", 0.9992, 0.8328, 0.0123], ["C", 0.9999, 0.3363, 0.0139], ["Si", 0.1656, 0.6676, 0.0531], ["Si", 0.3333, 0.0014, 0.0516], ["Si", 0.1662, 0.1662, 0.053], ["Si", 0.3336, 0.4993, 0.0536], ["Si", 0.5011, 0.8341, 0.0535], ["Si", 0.5001, 0.333, 0.0519], ["Si", 0.6677, 0.6668, 0.0522], ["Si", 0.8332, 0.9995, 0.0529], ["Si", 0.666, 0.1673, 0.0524], ["Si", 0.8326, 0.4992, 0.0532], ["Si", 0.9999, 0.8333, 0.0521], ["Si", 0.9992, 0.3334, 0.053], ["C", 0.1667, 0.5, 0.0659], ["C", 0.3333, 0.8333, 0.0659], ["C", 0.1667, 1.0, 0.0659], ["C", 0.3333, 0.3333, 0.0659], ["C", 0.5, 0.6667, 0.0659], ["C", 0.5, 0.1667, 0.0659], ["C", 0.6667, 0.5, 0.0659], ["C", 0.8333, 0.8333, 0.0659], ["C", 0.6667, 1.0, 0.0659], ["C", 0.8333, 0.3333, 0.0659], ["C", 0.0, 0.6667, 0.0659], ["C", 0.0, 0.1667, 0.0659], ["Si", 0.1667, 0.5, 0.1056], ["Si", 0.3333, 0.8333, 0.1056], ["Si", 0.1667, 1.0, 0.1056], ["Si", 0.3333, 0.3333, 0.1056], ["Si", 0.5, 0.6667, 0.1056], ["Si", 0.5, 0.1667, 0.1056], ["Si", 0.6667, 0.5, 0.1056], ["Si", 0.8333, 0.8333, 0.1056], ["Si", 0.6667, 1.0, 0.1056], ["Si", 0.8333, 0.3333, 0.1056], ["Si", 0.0, 0.6667, 0.1056], ["Si", 0.0, 0.1667, 0.1056], ["C", 0.1667, 0.6667, 0.1188], ["C", 0.3333, 0.0, 0.1188], ["C", 0.1667, 0.1667, 0.1188], ["C", 0.3333, 0.5, 0.1188], ["C", 0.5, 0.8333, 0.1188], ["C", 0.5, 0.3333, 0.1188], ["C", 0.6667, 0.6667, 0.1188], ["C", 0.8333, 0.0, 0.1188], ["C", 0.6667, 0.1667, 0.1188], ["C", 0.8333, 0.5, 0.1188], ["C", 0.0, 0.8333, 0.1188], ["C", 0.0, 0.3333, 0.1188], ["Si", 0.1667, 0.6667, 0.1584], ["Si", 0.3333, 0.0, 0.1584], ["Si", 0.1667, 0.1667, 0.1584], ["Si", 0.3333, 0.5, 0.1584], ["Si", 0.5, 0.8333, 0.1584], ["Si", 0.5, 0.3333, 0.1584], ["Si", 0.6667, 0.6667, 0.1584], ["Si", 0.8333, 0.0, 0.1584], ["Si", 0.6667, 0.1667, 0.1584], ["Si", 0.8333, 0.5, 0.1584], ["Si", 0.0, 0.8333, 0.1584], ["Si", 0.0, 0.3333, 0.1584], ["C", 1.0, 0.5, 0.1715], ["C", 0.1667, 0.8333, 0.1715], ["C", 0.0, 0.0, 0.1715], ["C", 0.1667, 0.3333, 0.1715], ["C", 0.3333, 0.6667, 0.1715], ["C", 0.3333, 0.1667, 0.1715], ["C", 0.5, 0.5, 0.1715], ["C", 0.6667, 0.8333, 0.1715], ["C", 0.5, 1.0, 0.1715], ["C", 0.6667, 0.3333, 0.1715], ["C", 0.8333, 0.6667, 0.1715], ["C", 0.8333, 0.1667, 0.1715], ["Si", 1.0, 0.5, 0.2112], ["Si", 0.1667, 0.8333, 0.2112], ["Si", 0.0, 0.0, 0.2112], ["Si", 0.1667, 0.3333, 0.2112], ["Si", 0.3333, 0.6667, 0.2112], ["Si", 0.3333, 0.1667, 0.2112], ["Si", 0.5, 0.5, 0.2112], ["Si", 0.6667, 0.8333, 0.2112], ["Si", 0.5, 1.0, 0.2112], ["Si", 0.6667, 0.3333, 0.2112], ["Si", 0.8333, 0.6667, 0.2112], ["Si", 0.8333, 0.1667, 0.2112], ["C", 0.1667, 0.6667, 0.2244], ["C", 0.3333, 0.0, 0.2244], ["C", 0.1667, 0.1667, 0.2244], ["C", 0.3333, 0.5, 0.2244], ["C", 0.5, 0.8333, 0.2244], ["C", 0.5, 0.3333, 0.2244], ["C", 0.6667, 0.6667, 0.2244], ["C", 0.8333, 0.0, 0.2244], ["C", 0.6667, 0.1667, 0.2244], ["C", 0.8333, 0.5, 0.2244], ["C", 0.0, 0.8333, 0.2244], ["C", 0.0, 0.3333, 0.2244], ["H", 0.1667, 0.6667, 0.2469], ["H", 0.3333, 0.0, 0.2469], ["H", 0.1667, 0.1667, 0.2469], ["H", 0.3333, 0.5, 0.2469], ["H", 0.5, 0.8333, 0.2469], ["H", 0.5, 0.3333, 0.2469], ["H", 0.6667, 0.6667, 0.2469], ["H", 0.8333, 0.0, 0.2469], ["H", 0.6667, 0.1667, 0.2469], ["H", 0.8333, 0.5, 0.2469], ["H", 0.0, 0.8333, 0.2469], ["H", 0.0, 0.3333, 0.2469], ["Ge", 0.3718, 0.1513, 0.9103], ["Si", 0.7879, 0.6092, 0.6744], ["O", 0.6636, 0.8386, 0.9651], ["Ge", 0.2452, 0.7459, 0.6315], ["O", 0.5068, 0.5473, 0.7219], ["O", 0.2848, 0.6301, 0.8732], ["O", 0.3341, 0.8655, 0.6592], ["O", 0.7147, 0.061, 0.9188], ["O", 0.1922, 0.8965, 0.709], ["O", 0.5577, 0.1729, 0.6845], ["O", 0.6775, 0.8526, 0.7275], ["O", 0.7415, 0.156, 0.7234], ["O", 0.6554, 0.5971, 0.8191], ["O", 0.4683, 0.9108, 0.7113], ["O", 0.1829, 0.1062, 0.9161], ["O", 0.6664, 0.0034, 0.664], ["Ge", 0.307, 0.6747, 0.7883], ["O", 0.6687, 0.8227, 0.6091], ["O", 0.5832, 0.3651, 0.8491], ["O", 0.876, 0.0719, 0.7643], ["Ge", 0.6199, 0.0581, 0.6958], ["O", 0.897, 0.6103, 0.7911], ["O", 0.8568, 0.3807, 0.7606], ["O", 0.0154, 0.1974, 0.9226], ["Si", 0.8435, 0.4874, 0.9472], ["O", 0.9834, 0.6371, 0.7378], ["O", 0.1571, 0.8411, 0.9637], ["O", 0.489, 0.3311, 0.9174], ["O", 0.2939, 0.187, 0.8233], ["O", 0.3576, 0.1167, 0.8745], ["Ge", 0.0523, 0.9561, 0.8937], ["O", 0.0221, 0.3434, 0.6813], ["Ge", 0.5515, 0.0127, 0.8018], ["O", 0.6763, 0.6501, 0.6585], ["O", 0.9744, 0.8983, 0.743], ["Ge", 0.3657, 0.4199, 0.7024], ["O", 0.6931, 0.3572, 0.965], ["O", 0.212, 0.6438, 0.7043], ["O", 0.0023, 0.0129, 0.9663], ["O", 0.1952, 0.2967, 0.7168], ["O", 0.8965, 0.7491, 0.6925], ["Ge", 0.8338, 0.4321, 0.6294], ["O", 0.5184, 0.0982, 0.8294], ["O", 0.1222, 0.8403, 0.8995], ["O", 0.4998, 0.7985, 0.9156], ["O", 0.1627, 0.3317, 0.9674], ["Si", 0.5733, 0.31, 0.7018], ["O", 0.8346, 0.1638, 0.9681], ["Ge", 0.4837, 0.4828, 0.9301], ["O", 0.9188, 0.0547, 0.702], ["Si", 0.7862, 0.6694, 0.9039], ["O", 0.6177, 0.1315, 0.7737], ["O", 0.8186, 0.6705, 0.607], ["O", 0.9801, 0.4881, 0.6066], ["O", 0.6338, 0.633, 0.9178], ["Si", 0.6214, 0.5325, 0.8503], ["O", 0.1887, 0.34, 0.8565], ["O", 0.826, 0.1462, 0.6086], ["Ge", 0.6667, 0.6679, 0.6228], ["Si", 0.9662, 0.5533, 0.7671], ["Ge", 0.1728, 0.5165, 0.6776], ["O", 0.9861, 0.5084, 0.9667], ["O", 0.8321, 0.6303, 0.9663], ["Si", 0.7083, 0.242, 0.7488], ["O", 0.3125, 0.1715, 0.6106], ["O", 0.1393, 0.1636, 0.6609], ["O", 0.3213, 0.5739, 0.8157], ["O", 0.41, 0.6711, 0.7602], ["O", 0.4828, 0.5424, 0.8614], ["O", 0.6004, 0.2925, 0.7348], ["O", 0.7751, 0.2778, 0.6496], ["O", 0.1613, 0.3221, 0.6093], ["O", 0.3797, 0.8587, 0.7964], ["Ge", 0.2989, 0.8289, 0.6954], ["O", 0.3292, 0.4845, 0.9185], ["Ge", 0.6875, 0.1058, 0.6335], ["O", 0.0504, 0.0252, 0.8612], ["O", 0.7575, 0.6238, 0.8708], ["Ge", 0.0138, 0.7928, 0.7209], ["Ge", 0.6013, 0.9238, 0.9413], ["O", 0.488, 0.5005, 0.9661], ["Ge", 0.7891, 0.6891, 0.7946], ["O", 0.8538, 0.5817, 0.9186], ["Ge", 0.8669, 0.2152, 0.9326], ["Ge", 0.8606, 0.0159, 0.7993], ["Ge", 0.566, 0.6896, 0.7453], ["Ge", 0.8623, 0.9704, 0.7346], ["O", 0.165, 0.8199, 0.6101], ["O", 0.3282, 0.4996, 0.6737], ["O", 0.8902, 0.8703, 0.8049], ["Ge", 0.1569, 0.1693, 0.6249], ["O", 0.3817, 0.009, 0.9252], ["O", 0.1316, 0.5843, 0.6487], ["O", 0.2178, 0.6785, 0.929], ["O", 0.2971, 0.1784, 0.964], ["O", 0.6848, 0.9682, 0.8112], ["O", 0.0122, 0.0136, 0.6092], ["Ge", 0.3177, 0.5216, 0.8502], ["Ge", 0.0666, 0.2102, 0.6899], ["O", 0.8558, 0.3652, 0.925], ["O", 0.1245, 0.5871, 0.7785], ["Ge", 0.4392, 0.1934, 0.8425], ["O", 0.5077, 0.9758, 0.9656], ["O", 0.8781, 0.8477, 0.9057], ["Ge", 0.1386, 0.1774, 0.8392], ["O", 0.511, 0.5188, 0.6088], ["O", 0.5297, 0.0231, 0.6114], ["O", 0.8792, 0.5761, 0.6516], ["O", 0.4244, 0.3024, 0.6929], ["O", 0.3419, 0.6926, 0.6093], ["Ge", 0.1258, 0.1724, 0.9481], ["O", 0.7056, 0.4665, 0.6932], ["Ge", 0.3345, 0.6459, 0.9085], ["O", 0.6928, 0.6677, 0.7641], ["O", 0.6769, 0.3601, 0.6078], ["O", 0.005, 0.1622, 0.8161], ["Ge", 0.218, 0.8415, 0.9296]]}, "structure_after_r2scan": {"lattice_angstrom": [[9.228, 5.328, 0.0], [-9.228, 5.328, 0.0], [0.0, 0.0, 47.688]], "sites_fractional": [["Si", 0.9954, 0.4969, 0.5729], ["Si", 0.1666, 0.8304, 0.5756], ["Si", 0.0011, 0.0008, 0.5745], ["Si", 0.1654, 0.3325, 0.5748], ["Si", 0.3343, 0.6701, 0.5748], ["Si", 0.3305, 0.1671, 0.5758], ["Si", 0.4997, 0.5013, 0.5744], ["Si", 0.6671, 0.8325, 0.5742], ["Si", 0.5072, 0.0061, 0.5764], ["Si", 0.6678, 0.3387, 0.5736], ["Si", 0.8323, 0.6681, 0.5728], ["Si", 0.8327, 0.1633, 0.5743], ["C", 0.1657, 0.6651, 0.5615], ["C", 0.3354, 0.0006, 0.5637], ["C", 0.1667, 0.1673, 0.561], ["C", 0.3323, 0.5013, 0.5624], ["C", 0.5019, 0.837, 0.5622], ["C", 0.4974, 0.3326, 0.5621], ["C", 0.6651, 0.6667, 0.5602], ["C", 0.8335, 0.9981, 0.5613], ["C", 0.6688, 0.1702, 0.5616], ["C", 0.8331, 0.5025, 0.56], ["C", 0.0025, 0.8344, 0.562], ["C", 0.9992, 0.3312, 0.5615], ["Si", 0.1665, 0.6665, 0.5219], ["Si", 0.334, 0.0002, 0.5228], ["Si", 0.1667, 0.1668, 0.5219], ["Si", 0.333, 0.5001, 0.5223], ["Si", 0.5005, 0.8343, 0.5223], ["Si", 0.499, 0.3329, 0.5221], ["Si", 0.6661, 0.6666, 0.5214], ["Si", 0.8334, 0.9994, 0.5218], ["Si", 0.6668, 0.167, 0.522], ["Si", 0.8331, 0.5004, 0.5212], ["Si", 0.0009, 0.8337, 0.5221], ["Si", 0.9998, 0.3324, 0.5219], ["C", 0.1667, 0.5, 0.5088], ["C", 0.3333, 0.8333, 0.5088], ["C", 0.1667, 1.0, 0.5088], ["C", 0.3333, 0.3333, 0.5088], ["C", 0.5, 0.6667, 0.5088], ["C", 0.5, 0.1667, 0.5088], ["C", 0.6667, 0.5, 0.5088], ["C", 0.8333, 0.8333, 0.5088], ["C", 0.6667, 1.0, 0.5088], ["C", 0.8333, 0.3333, 0.5088], ["C", 0.0, 0.6667, 0.5088], ["C", 0.0, 0.1667, 0.5088], ["Si", 0.1667, 0.5, 0.4691], ["Si", 0.3333, 0.8333, 0.4691], ["Si", 0.1667, 1.0, 0.4691], ["Si", 0.3333, 0.3333, 0.4691], ["Si", 0.5, 0.6667, 0.4691], ["Si", 0.5, 0.1667, 0.4691], ["Si", 0.6667, 0.5, 0.4691], ["Si", 0.8333, 0.8333, 0.4691], ["Si", 0.6667, 1.0, 0.4691], ["Si", 0.8333, 0.3333, 0.4691], ["Si", 0.0, 0.6667, 0.4691], ["Si", 0.0, 0.1667, 0.4691], ["C", 0.1667, 0.6667, 0.4558], ["C", 0.3333, 0.0, 0.4558], ["C", 0.1667, 0.1667, 0.4558], ["C", 0.3333, 0.5, 0.4558], ["C", 0.5, 0.8333, 0.4558], ["C", 0.5, 0.3333, 0.4558], ["C", 0.6667, 0.6667, 0.4558], ["C", 0.8333, 0.0, 0.4558], ["C", 0.6667, 0.1667, 0.4558], ["C", 0.8333, 0.5, 0.4558], ["C", 0.0, 0.8333, 0.4558], ["C", 0.0, 0.3333, 0.4558], ["Si", 0.1667, 0.6667, 0.4162], ["Si", 0.3333, 0.0, 0.4162], ["Si", 0.1667, 0.1667, 0.4162], ["Si", 0.3333, 0.5, 0.4162], ["Si", 0.5, 0.8333, 0.4162], ["Si", 0.5, 0.3333, 0.4162], ["Si", 0.6667, 0.6667, 0.4162], ["Si", 0.8333, 0.0, 0.4162], ["Si", 0.6667, 0.1667, 0.4162], ["Si", 0.8333, 0.5, 0.4162], ["Si", 0.0, 0.8333, 0.4162], ["Si", 0.0, 0.3333, 0.4162], ["C", 1.0, 0.5, 0.4032], ["C", 0.1667, 0.8333, 0.4032], ["C", 0.0, 0.0, 0.4032], ["C", 0.1667, 0.3333, 0.4032], ["C", 0.3333, 0.6667, 0.4032], ["C", 0.3333, 0.1667, 0.4032], ["C", 0.5, 0.5, 0.4032], ["C", 0.6667, 0.8333, 0.4032], ["C", 0.5, 1.0, 0.4032], ["C", 0.6667, 0.3333, 0.4032], ["C", 0.8333, 0.6667, 0.4032], ["C", 0.8333, 0.1667, 0.4032], ["Si", 1.0, 0.5, 0.3635], ["Si", 0.1667, 0.8333, 0.3635], ["Si", 0.0, 0.0, 0.3635], ["Si", 0.1667, 0.3333, 0.3635], ["Si", 0.3333, 0.6667, 0.3635], ["Si", 0.3333, 0.1667, 0.3635], ["Si", 0.5, 0.5, 0.3635], ["Si", 0.6667, 0.8333, 0.3635], ["Si", 0.5, 1.0, 0.3635], ["Si", 0.6667, 0.3333, 0.3635], ["Si", 0.8333, 0.6667, 0.3635], ["Si", 0.8333, 0.1667, 0.3635], ["C", 0.1667, 0.6667, 0.3502], ["C", 0.3333, 0.0, 0.3502], ["C", 0.1667, 0.1667, 0.3502], ["C", 0.3333, 0.5, 0.3502], ["C", 0.5, 0.8333, 0.3502], ["C", 0.5, 0.3333, 0.3502], ["C", 0.6667, 0.6667, 0.3502], ["C", 0.8333, 0.0, 0.3502], ["C", 0.6667, 0.1667, 0.3502], ["C", 0.8333, 0.5, 0.3502], ["C", 0.0, 0.8333, 0.3502], ["C", 0.0, 0.3333, 0.3502], ["H", 0.1667, 0.6667, 0.3278], ["H", 0.3333, 0.0, 0.3278], ["H", 0.1667, 0.1667, 0.3278], ["H", 0.3333, 0.5, 0.3278], ["H", 0.5, 0.8333, 0.3278], ["H", 0.5, 0.3333, 0.3278], ["H", 0.6667, 0.6667, 0.3278], ["H", 0.8333, 0.0, 0.3278], ["H", 0.6667, 0.1667, 0.3278], ["H", 0.8333, 0.5, 0.3278], ["H", 0.0, 0.8333, 0.3278], ["H", 0.0, 0.3333, 0.3278], ["Si", 0.9954, 0.4984, 0.0005], ["Si", 0.1656, 0.8359, 0.998], ["Si", 0.9983, 0.9992, 0.0003], ["Si", 0.1629, 0.3308, 0.0012], ["Si", 0.3329, 0.6658, 0.0072], ["Si", 0.327, 0.1691, 0.9977], ["Si", 0.502, 0.4998, 0.9997], ["Si", 0.6687, 0.8324, 0.9996], ["Si", 0.5021, 0.9979, 0.9992], ["Si", 0.6706, 0.336, 0.999], ["Si", 0.833, 0.6587, 0.999], ["Si", 0.8339, 0.1666, 0.0013], ["C", 0.1661, 0.6682, 0.0122], ["C", 0.3341, 0.0019, 0.0107], ["C", 0.1646, 0.1657, 0.0141], ["C", 0.3332, 0.4986, 0.0132], ["C", 0.501, 0.832, 0.0137], ["C", 0.499, 0.3316, 0.0117], ["C", 0.6679, 0.6661, 0.0123], ["C", 0.832, 0.9982, 0.0137], ["C", 0.6651, 0.1658, 0.0127], ["C", 0.8325, 0.4974, 0.015], ["C", 0.9989, 0.8313, 0.0121], ["C", 0.9999, 0.3348, 0.0138], ["Si", 0.1658, 0.6672, 0.0531], ["Si", 0.3334, 0.0013, 0.0516], ["Si", 0.166, 0.1659, 0.0529], ["Si", 0.3334, 0.4993, 0.0535], ["Si", 0.5008, 0.8336, 0.0536], ["Si", 0.5002, 0.3326, 0.0519], ["Si", 0.6678, 0.6666, 0.0522], ["Si", 0.8333, 0.9992, 0.0528], ["Si", 0.666, 0.1671, 0.0524], ["Si", 0.8325, 0.4989, 0.0531], ["Si", 0.9997, 0.833, 0.052], ["Si", 0.9992, 0.3331, 0.053], ["C", 0.1667, 0.5, 0.0659], ["C", 0.3333, 0.8333, 0.0659], ["C", 0.1667, 1.0, 0.0659], ["C", 0.3333, 0.3333, 0.0659], ["C", 0.5, 0.6667, 0.0659], ["C", 0.5, 0.1667, 0.0659], ["C", 0.6667, 0.5, 0.0659], ["C", 0.8333, 0.8333, 0.0659], ["C", 0.6667, 1.0, 0.0659], ["C", 0.8333, 0.3333, 0.0659], ["C", 0.0, 0.6667, 0.0659], ["C", 0.0, 0.1667, 0.0659], ["Si", 0.1667, 0.5, 0.1056], ["Si", 0.3333, 0.8333, 0.1056], ["Si", 0.1667, 1.0, 0.1056], ["Si", 0.3333, 0.3333, 0.1056], ["Si", 0.5, 0.6667, 0.1056], ["Si", 0.5, 0.1667, 0.1056], ["Si", 0.6667, 0.5, 0.1056], ["Si", 0.8333, 0.8333, 0.1056], ["Si", 0.6667, 1.0, 0.1056], ["Si", 0.8333, 0.3333, 0.1056], ["Si", 0.0, 0.6667, 0.1056], ["Si", 0.0, 0.1667, 0.1056], ["C", 0.1667, 0.6667, 0.1188], ["C", 0.3333, 0.0, 0.1188], ["C", 0.1667, 0.1667, 0.1188], ["C", 0.3333, 0.5, 0.1188], ["C", 0.5, 0.8333, 0.1188], ["C", 0.5, 0.3333, 0.1188], ["C", 0.6667, 0.6667, 0.1188], ["C", 0.8333, 0.0, 0.1188], ["C", 0.6667, 0.1667, 0.1188], ["C", 0.8333, 0.5, 0.1188], ["C", 0.0, 0.8333, 0.1188], ["C", 0.0, 0.3333, 0.1188], ["Si", 0.1667, 0.6667, 0.1584], ["Si", 0.3333, 0.0, 0.1584], ["Si", 0.1667, 0.1667, 0.1584], ["Si", 0.3333, 0.5, 0.1584], ["Si", 0.5, 0.8333, 0.1584], ["Si", 0.5, 0.3333, 0.1584], ["Si", 0.6667, 0.6667, 0.1584], ["Si", 0.8333, 0.0, 0.1584], ["Si", 0.6667, 0.1667, 0.1584], ["Si", 0.8333, 0.5, 0.1584], ["Si", 0.0, 0.8333, 0.1584], ["Si", 0.0, 0.3333, 0.1584], ["C", 1.0, 0.5, 0.1715], ["C", 0.1667, 0.8333, 0.1715], ["C", 0.0, 0.0, 0.1715], ["C", 0.1667, 0.3333, 0.1715], ["C", 0.3333, 0.6667, 0.1715], ["C", 0.3333, 0.1667, 0.1715], ["C", 0.5, 0.5, 0.1715], ["C", 0.6667, 0.8333, 0.1715], ["C", 0.5, 1.0, 0.1715], ["C", 0.6667, 0.3333, 0.1715], ["C", 0.8333, 0.6667, 0.1715], ["C", 0.8333, 0.1667, 0.1715], ["Si", 1.0, 0.5, 0.2112], ["Si", 0.1667, 0.8333, 0.2112], ["Si", 0.0, 0.0, 0.2112], ["Si", 0.1667, 0.3333, 0.2112], ["Si", 0.3333, 0.6667, 0.2112], ["Si", 0.3333, 0.1667, 0.2112], ["Si", 0.5, 0.5, 0.2112], ["Si", 0.6667, 0.8333, 0.2112], ["Si", 0.5, 1.0, 0.2112], ["Si", 0.6667, 0.3333, 0.2112], ["Si", 0.8333, 0.6667, 0.2112], ["Si", 0.8333, 0.1667, 0.2112], ["C", 0.1667, 0.6667, 0.2244], ["C", 0.3333, 0.0, 0.2244], ["C", 0.1667, 0.1667, 0.2244], ["C", 0.3333, 0.5, 0.2244], ["C", 0.5, 0.8333, 0.2244], ["C", 0.5, 0.3333, 0.2244], ["C", 0.6667, 0.6667, 0.2244], ["C", 0.8333, 0.0, 0.2244], ["C", 0.6667, 0.1667, 0.2244], ["C", 0.8333, 0.5, 0.2244], ["C", 0.0, 0.8333, 0.2244], ["C", 0.0, 0.3333, 0.2244], ["H", 0.1667, 0.6667, 0.2469], ["H", 0.3333, 0.0, 0.2469], ["H", 0.1667, 0.1667, 0.2469], ["H", 0.3333, 0.5, 0.2469], ["H", 0.5, 0.8333, 0.2469], ["H", 0.5, 0.3333, 0.2469], ["H", 0.6667, 0.6667, 0.2469], ["H", 0.8333, 0.0, 0.2469], ["H", 0.6667, 0.1667, 0.2469], ["H", 0.8333, 0.5, 0.2469], ["H", 0.0, 0.8333, 0.2469], ["H", 0.0, 0.3333, 0.2469], ["Ge", 0.3735, 0.144, 0.9107], ["Si", 0.7836, 0.6031, 0.6742], ["O", 0.6629, 0.8333, 0.9654], ["Ge", 0.245, 0.7409, 0.6312], ["O", 0.5084, 0.5663, 0.7159], ["O", 0.2895, 0.6184, 0.874], ["O", 0.34, 0.8562, 0.6591], ["O", 0.7168, 0.0553, 0.919], ["O", 0.1946, 0.8735, 0.7088], ["O", 0.5563, 0.1636, 0.6857], ["O", 0.6886, 0.848, 0.7336], ["O", 0.7472, 0.1445, 0.723], ["O", 0.6638, 0.5865, 0.8181], ["O", 0.4758, 0.8984, 0.7108], ["O", 0.1843, 0.0987, 0.9158], ["O", 0.6725, 0.0017, 0.6636], ["Ge", 0.3147, 0.6573, 0.7888], ["O", 0.6688, 0.8213, 0.6091], ["O", 0.5928, 0.3553, 0.8479], ["O", 0.902, 0.0751, 0.7644], ["Ge", 0.6233, 0.0508, 0.6955], ["O", 0.9088, 0.5987, 0.7902], ["O", 0.8698, 0.3653, 0.761], ["O", 0.0178, 0.1932, 0.9225], ["Si", 0.8436, 0.4825, 0.9476], ["O", 0.9811, 0.6153, 0.7363], ["O", 0.1585, 0.8371, 0.9638], ["O", 0.4917, 0.324, 0.9176], ["O", 0.3024, 0.1762, 0.8235], ["O", 0.3667, 0.1111, 0.8749], ["Ge", 0.0558, 0.9449, 0.8941], ["O", 0.0192, 0.3302, 0.6792], ["Ge", 0.5609, 0.0015, 0.8014], ["O", 0.6774, 0.6504, 0.6583], ["O", 0.9833, 0.8843, 0.743], ["Ge", 0.3652, 0.4136, 0.7016], ["O", 0.693, 0.3535, 0.965], ["O", 0.2264, 0.626, 0.7034], ["O", 0.0036, 0.0099, 0.9661], ["O", 0.1928, 0.2978, 0.7163], ["O", 0.8941, 0.7385, 0.6931], ["Ge", 0.831, 0.4275, 0.6291], ["O", 0.5214, 0.0822, 0.8292], ["O", 0.1254, 0.8295, 0.9002], ["O", 0.5015, 0.7939, 0.916], ["O", 0.1624, 0.3279, 0.9672], ["Si", 0.575, 0.3018, 0.7032], ["O", 0.8341, 0.1591, 0.9679], ["Ge", 0.4872, 0.4756, 0.9306], ["O", 0.9244, 0.0428, 0.7025], ["Si", 0.7868, 0.6609, 0.9034], ["O", 0.6246, 0.1208, 0.7734], ["O", 0.8187, 0.669, 0.607], ["O", 0.9788, 0.4856, 0.6068], ["O", 0.6336, 0.6247, 0.9168], ["Si", 0.6278, 0.522, 0.8494], ["O", 0.1951, 0.3231, 0.8582], ["O", 0.8262, 0.145, 0.6085], ["Ge", 0.667, 0.6665, 0.6225], ["Si", 0.9758, 0.5396, 0.7661], ["Ge", 0.1738, 0.5016, 0.6754], ["O", 0.9865, 0.5065, 0.9669], ["O", 0.8303, 0.6262, 0.9662], ["Si", 0.719, 0.2318, 0.7487], ["O", 0.3134, 0.1696, 0.6104], ["O", 0.1383, 0.1515, 0.6607], ["O", 0.3031, 0.5503, 0.8172], ["O", 0.4222, 0.6363, 0.764], ["O", 0.488, 0.5306, 0.86], ["O", 0.6173, 0.291, 0.7355], ["O", 0.77, 0.2731, 0.6494], ["O", 0.1608, 0.3187, 0.6094], ["O", 0.3941, 0.8436, 0.7951], ["Ge", 0.3057, 0.8113, 0.695], ["O", 0.3324, 0.4761, 0.9186], ["Ge", 0.687, 0.1022, 0.633], ["O", 0.0581, 0.0078, 0.8608], ["O", 0.7612, 0.6143, 0.8704], ["Ge", 0.0159, 0.7754, 0.7204], ["Ge", 0.6028, 0.92, 0.9418], ["O", 0.4899, 0.5005, 0.9661], ["Ge", 0.7928, 0.6688, 0.7924], ["O", 0.8541, 0.575, 0.9187], ["Ge", 0.8691, 0.2105, 0.9326], ["Ge", 0.8716, 0.0064, 0.7987], ["Ge", 0.5754, 0.6716, 0.7455], ["Ge", 0.8766, 0.9637, 0.7356], ["O", 0.1663, 0.8176, 0.6102], ["O", 0.3222, 0.4731, 0.6703], ["O", 0.8897, 0.8526, 0.8009], ["Ge", 0.1577, 0.1657, 0.6246], ["O", 0.3842, 0.0009, 0.9251], ["O", 0.1288, 0.5816, 0.6491], ["O", 0.222, 0.671, 0.9301], ["O", 0.2985, 0.176, 0.9637], ["O", 0.6967, 0.9606, 0.8104], ["O", 0.0123, 0.0113, 0.609], ["Ge", 0.3185, 0.5059, 0.8515], ["Ge", 0.0667, 0.2008, 0.6893], ["O", 0.8576, 0.3605, 0.9253], ["O", 0.1385, 0.5821, 0.7759], ["Ge", 0.448, 0.1826, 0.8426], ["O", 0.5078, 0.9715, 0.9657], ["O", 0.8794, 0.8392, 0.9051], ["Ge", 0.1477, 0.1636, 0.84], ["O", 0.5115, 0.5172, 0.6088], ["O", 0.5288, 0.0197, 0.6113], ["O", 0.8751, 0.5693, 0.6517], ["O", 0.4196, 0.2875, 0.6981], ["O", 0.3396, 0.6857, 0.6091], ["Ge", 0.1281, 0.1691, 0.9482], ["O", 0.696, 0.4591, 0.6924], ["Ge", 0.3381, 0.6384, 0.9094], ["O", 0.6916, 0.6224, 0.7615], ["O", 0.675, 0.3575, 0.6077], ["O", 0.0136, 0.1462, 0.8169], ["Ge", 0.2218, 0.8339, 0.9304]]}, "definitions": "The barrier for holes is the channel's valence edge less the insulator's, and that for electrons is the insulator's conduction edge less the channel's. By our own rule, the glass's valence edge passes over one filled level for every 20 anions, which in oxides usually puts it 0.2 to 0.7 eV under the highest, and with nitrogen can put it further. Its conduction edge passes over up to as many empty levels that are spread over fewer than ten atoms.", "run_times": ["r²SCAN and HSE06 on the channel's crystal (8 atoms): 8 s on 16 vCPUs (Intel Xeon).", "melt, quench and vibrations of the glass with PET-MAD, 6 runs (120 atoms): 2,340 to 3,196 s each on 4 vCPUs (AMD EPYC).", "r²SCAN relaxation of the glass in the DFT code, 6 runs (120 atoms): 107 to 389 s each on 16 vCPUs (AMD EPYC, Intel Xeon).", "levels of the glass in the DFT code, once with HSE06 and twice with dielectric-dependent PBE0, 6 runs (120 atoms): 426 to 855 s each on 16 vCPUs (AMD EPYC, Intel Xeon).", "melt and quench of the insulator on the channel with PET-MAD, 10 runs (285 atoms): 647 to 4,274 s each on 16 vCPUs (AMD EPYC, Intel Xeon).", "r²SCAN relaxation of the stack in the DFT code, 10 runs (381 atoms): 244 to 818 s each on 16 vCPUs (Intel Xeon)."]}